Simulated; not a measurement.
{"formula": "RbMnSb", "space_group": "P4/nmm", "property": "band gap", "method": {"name": "HSE06, without phonons or spin–orbit coupling, but for the values that name the coupling", "program": "dft", "known_error": "We have no test on such magnets, and in our tests on 44 magnetic insulators of 3d metals HSE06 missed the measured gap by 0.7 eV on average."}, "notes": ["Whether the gap is direct is judged in the zone of the magnetic cell, which is twice as large as the crystal's primitive cell and folds its bands.", "That is with the moments along c, and is only an estimate, since a magnet's band edges may be other states in the two methods.", "The remaining notes are on the crystal's structure and ground state.", "r²SCAN+rVV10 can choose the wrong magnetic order, or give one to a crystal that really has none."], "values": {"band_gap_eV": 1.75, "gap_type": "direct", "least_direct_gap_eV": 1.75, "band_gap_with_spin_orbit_eV": 1.65}, "structure": {"origin_choice": 2, "cell": {"a": 4.694, "c": 8.447}, "sites": [["Rb", "2c", 0.25, 0.25, 0.3524], ["Mn", "2a", 0.75, 0.25, 0], ["Sb", "2c", 0.25, 0.25, 0.8187]], "relaxed_in": "r²SCAN+rVV10", "starting_structure": "a measured one from the Crystallography Open Database"}, "ground_state": {"method": "r²SCAN+rVV10", "program": "dft", "energy_above_hull_meV_per_atom": 0, "band_gap_eV": 1.28, "band_gap_with_spin_orbit_eV": 1.18, "magnetic_order": "antiferromagnetic"}, "notes_on_the_results": {"notes": ["The gap with spin–orbit coupling is HSE06's, less the 0.10 eV that the coupling takes from the gap in r²SCAN+rVV10 on this structure."]}, "run_times": {"this_property": ["HSE06 single point with band energies (12 atoms, 36 k-points, bands at 5 k-points, spin-polarised): 58 s on 16 vCPUs (AMD EPYC).", "HSE06 single point (12 atoms, 36 k-points, spin-polarised): 3.0 min on 16 vCPUs (AMD EPYC).", "Together these used 64 vCPU-minutes."]}}